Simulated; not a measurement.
{"title": "Ge₂H₆(g) + Cl* → GeH₃* + GeH₃Cl(g), at a surface Si atom that is rebonded to a step on Cl-covered Si(001)-2×1 with rebonded SB steps", "sort": "exchange with a surface group", "process": "epitaxy on Si from the vapour, or its doping, pretreatment or contamination", "equation": "Ge₂H₆(g) + Cl* → GeH₃* + GeH₃Cl(g)", "surface": "Cl-covered Si(001)-2×1 with rebonded SB steps: a strip of the top layer, three dimers long, that repeats every eight surface spacings. The steps cross its dimer rows, and the lower terrace's first atoms are bonded to their edges. Each dangling bond bears Cl. The site is a surface Si atom that is rebonded to a step. In the equation, * marks a group on the surface.", "molecules": ["digermane"], "series": [{"series": "exchange with a surface group, as the face changes (reaction: Ge₂H₆(g) + Cl* → GeH₃* + GeH₃Cl(g); crystal: Si; cover of the other sites: Cl)", "what_changes": "the face", "here": "(001)-2×1 with rebonded SB steps, at a surface Si atom that is rebonded to a step"}, {"series": "exchange with a surface group, as the reaction changes (crystal: Si; face: (001)-2×1 with rebonded SB steps; cover of the other sites: Cl; at a surface Si atom that is rebonded to a step)", "what_changes": "the reaction", "here": "Ge₂H₆(g) + Cl* → GeH₃* + GeH₃Cl(g)"}], "method": {"slab": "The slab has 7 atomic layers, and was built at the bulk's r²SCAN+rVV10 lattice constants. Its lowest two layers are held, as is the underside's ending of H. The top's reconstruction and cover were chosen, and weren't tested against others. For this record DFT relaxed all but the 128 held atoms of the slab's 296 (Si₂₀₄H₆₄Cl₂₈), in a periodic cell of 15.37 by 30.75 Å at 90° (4.73 nm²) that is 27.5 Å high.", "dft": "Plane-wave PAW DFT in our DFT code, with a cutoff of 510 eV (around which the plane waves fade out), the single k-point (0.25, 0.25), Gaussian smearing of 0.02 eV and a dipole correction. Each gas is one molecule in a box, at the same cutoff. Structures were converged on r²SCAN+rVV10's own forces, to 0.03 eV/Å unless a doubt says otherwise, by our optimiser, in which a learned potential only chooses the next point. Each energy is then a single point with a search for lower electronic states, magnetic ones included. The values in HSE06-D3(BJ), rev-vdW-DF2 and RPBE are such single points on r²SCAN+rVV10's structures, and not those methods' own minima or saddles. RPBE has no dispersion term, so can put a state that dispersion binds, as it does a large adsorbed molecule, far too high.", "search": "Paths were searched with the potential PET-MAD (PET-MAD-S 1.6, learned from r²SCAN without spin), with D3(BJ) added. From 1 choice of reacting atoms it relaxed 112 poses with the bonds half made, tried to climb from 19 of them to saddles, and drove the bonds from 10 other starts, and found 26 paths, repeats included. One of the lowest paths was then tried in DFT. Each saddle has a negative curvature in DFT, and was followed down on both sides. A lower path, or another reaction altogether, may exist. Any barrier between the gas and the path's start wasn't searched for in DFT.", "clusters": "A value “on a cluster” is the slab's in HSE06-D3(BJ), plus the named method's less HSE06-D3(BJ)'s on H21ClGe2Si9, which is cut from each structure around the reacting atoms, with H on its 15 cut bonds. A gas is its own cluster. Those runs are our DFT code's, all-electron and scalar-relativistic, with the functionals in x2c-TZVPPall with added diffuse functions, and with no counterpoise correction. Whatever the cluster leaves out, such as most of a molecule's binding by dispersion, stays the hybrid's. As a test of the cut, the change from r²SCAN+rVV10 to HSE06-D3(BJ) in the barrier differs by 0.04 eV between cluster and slab, or 2% of that value.", "zero_point_terms": "They are harmonic, from the vibrations of 13 atoms at and around the reacting bonds, with all the others held. Each is for r²SCAN+rVV10's own states, and needn't suit a method whose value is between others.", "warnings": "The optimiser's points go through the program's interface for dynamics, which can warn of a trajectory's energy whenever the search jumps to an unrelated structure. A real change of electronic state at a given structure shows against its single point, and is then listed as a doubt."}, "known_errors": ["This sort of step hasn't been checked against measurements. Where 17 of our saddles' energies from the gas were set against experiments, mostly for small molecules on silicon and metals, r²SCAN+rVV10 was off by 0.38 eV on average (70% of their mean size), and too low in 16. On the same structures the error was 0.30 eV (55%) in rev-vdW-DF2, 0.28 eV (51%) in RPBE.", "In 94 random steps of this kind, a second search with two to four times the tries found a path more than 0.1 eV lower, or one with no barrier, in 6, where barriers averaged 1.0 eV. Six slower ones hadn't ended, and neither search can find a mechanism that wasn't among its routes.", "On our structures, mostly of non-metals, VASP's single points repeated 133 of r²SCAN+rVV10's barriers to 0.008 eV on average (1% of their mean size), and 159 reaction energies to 0.012 eV (1%). A finer k-mesh moved such values by under 0.01 eV on average (under 1%), and by 0.17 eV at most.", "Energies are electronic ones, extrapolated to no smearing, with no zero-point, thermal or entropy terms and no spin–orbit coupling. They hold for this slab and coverage, and the slab's size wasn't varied for this case."], "doubts": ["Some of these results are doubtful; see the notes after them."], "reacting_bonds": {"site_and_mechanism": "the two bonds swap partners", "bonds_to_form": ["Ge297–Si23", "Ge298–Cl295"], "bonds_to_break": ["Ge297–Ge298", "Si23–Cl295"]}, "outcome": "Two saddles were found on the path.", "values": [{"quantity": "barrier", "definition": "The energy of saddle 2 less that of the path's start. It's the path's largest rise from a minimum to a later saddle.", "eV": {"r²SCAN+rVV10": 2.28, "HSE06-D3(BJ)": 2.22, "rev-vdW-DF2": 2.06, "RPBE": 2.68, "ωB97M-V on a cluster": 2.32}, "agreement": "The slab's 3 methods with dispersion span 0.22 eV, or 10% of r²SCAN+rVV10's value.", "zero_point_term_to_add_eV": {"r²SCAN+rVV10": -0.04}}, {"quantity": "saddle's energy from the gas", "definition": "The energy of saddle 2 less that of the reactants apart. It's negative where the saddle lies below the gas's level.", "eV": {"r²SCAN+rVV10": 1.95, "HSE06-D3(BJ)": 1.8, "rev-vdW-DF2": 1.76, "RPBE": 2.97, "ωB97M-V on a cluster": 1.92}, "agreement": "The slab's 3 methods with dispersion agree on the sign, and span 0.19 eV, or 10% of r²SCAN+rVV10's value. RPBE, without dispersion, has the same sign as r²SCAN+rVV10.", "zero_point_term_to_add_eV": {"r²SCAN+rVV10": -0.01}}, {"quantity": "reverse barrier, with further reactions"}, {"quantity": "largest rise", "definition": "Each method's own largest rise from one state to a later one, between the reactants and the products, among the states that it calculated. In r²SCAN+rVV10 it's from the path's start to saddle 2.", "eV": {"r²SCAN+rVV10": 2.28, "HSE06-D3(BJ)": 2.22, "rev-vdW-DF2": 2.06, "RPBE": 2.97, "ωB97M-V on a cluster": 2.32}, "agreement": "The slab's 3 methods with dispersion span 0.22 eV, or 10% of r²SCAN+rVV10's value.", "zero_point_term_to_add_eV": {"r²SCAN+rVV10": -0.04}}, {"quantity": "adsorption energy", "definition": "The energy of the path's start less that of the reactants apart. It's negative where the gas binds, before it reacts. Only places near the reacting sites were searched.", "eV": {"r²SCAN+rVV10": -0.33, "HSE06-D3(BJ)": -0.42, "rev-vdW-DF2": -0.3, "RPBE": 0.29, "ωB97M-V on a cluster": -0.4}, "agreement": "The slab's 3 methods with dispersion agree on the sign, and span 0.12 eV, or 36% of r²SCAN+rVV10's value. RPBE, without dispersion, has the opposite sign to r²SCAN+rVV10.", "zero_point_term_to_add_eV": {"r²SCAN+rVV10": 0.02}}, {"quantity": "reaction energy, with further reactions"}, {"quantity": "reaction energy to the lowest product found"}, {"quantity": "reaction energy before anything leaves, with further reactions"}, {"quantity": "desorption energy of what leaves, with further reactions"}], "rate_constants": {"about": "log₁₀ of rates in s⁻¹ over one saddle at one site, by harmonic transition-state theory. Each takes its method's energies, and r²SCAN+rVV10's quantum vibrations of the atoms that the zero-point terms cover, with those under 50 cm⁻¹ raised to that. The spread is that of the methods with dispersion. It isn't the whole error, since tunnelling, other paths, anharmonic motion and the other atoms' entropy are left out. None is given where a barrier is too low for the theory, or from a molecule that the method binds by under 3kT. They haven't been checked against measurements, and aren't rates of growth or etching.", "tables": [{"of": "From the gas over saddle 2. It's for a free site and an ideal gas at 1 Torr, and holds while adsorbed molecules mostly desorb again. None is given where they would mostly fill the site.", "rates": [{"celsius": 400, "log10_per_second": {"r²SCAN+rVV10": -13.5, "HSE06-D3(BJ)": -12.3, "rev-vdW-DF2": -12.0, "RPBE": -21.1, "ωB97M-V on a cluster": -13.2}, "spread_in_decades": 1.5}, {"celsius": 600, "log10_per_second": {"r²SCAN+rVV10": -10.0, "HSE06-D3(BJ)": -9.1, "rev-vdW-DF2": -8.9, "RPBE": -15.8, "ωB97M-V on a cluster": -9.8}, "spread_in_decades": 1.1}, {"celsius": 800, "log10_per_second": {"r²SCAN+rVV10": -7.7, "HSE06-D3(BJ)": -7.0, "rev-vdW-DF2": -6.8, "RPBE": -12.5, "ωB97M-V on a cluster": -7.6}, "spread_in_decades": 0.9}, {"celsius": 1000, "log10_per_second": {"r²SCAN+rVV10": -6.2, "HSE06-D3(BJ)": -5.6, "rev-vdW-DF2": -5.4, "RPBE": -10.2, "ωB97M-V on a cluster": -6.0}, "spread_in_decades": 0.8}]}, {"of": "From the path's start over saddle 2. The molecule can desorb instead, so this doesn't rank gases by how readily they react.", "rates": [{"celsius": 400, "log10_per_second": {"r²SCAN+rVV10": -4.7, "HSE06-D3(BJ)": -4.2, "rev-vdW-DF2": -3.0, "RPBE": null, "ωB97M-V on a cluster": -5.0}, "spread_in_decades": 2.0}, {"celsius": 600, "log10_per_second": {"r²SCAN+rVV10": -0.8, "HSE06-D3(BJ)": -0.5, "rev-vdW-DF2": 0.4, "RPBE": null, "ωB97M-V on a cluster": -1.1}, "spread_in_decades": 1.5}, {"celsius": 800, "log10_per_second": {"r²SCAN+rVV10": 1.6, "HSE06-D3(BJ)": 1.9, "rev-vdW-DF2": null, "RPBE": null, "ωB97M-V on a cluster": 1.4}}, {"celsius": 1000, "log10_per_second": {"r²SCAN+rVV10": null, "HSE06-D3(BJ)": 3.5, "rev-vdW-DF2": null, "RPBE": null, "ωB97M-V on a cluster": 3.1}}]}]}, "states": {"about": "All of these are r²SCAN+rVV10's, unless a key names another method. An atom's number is its place in the cell, and a bonded neighbour is any atom within about 1.3 times the sum of the covalent radii, which at a saddle can be a mere contact. Energies count from the surface before the step, with any arriving gas far away. An imaginary wavenumber is from DFT's curvature along a direction that the optimiser's model gave, so its size is a lower limit. Stiff vibrations are the harmonic ones above 1300 cm⁻¹, of the atoms around the reacting bonds alone. Bader's charges are left out where their basins were doubtful, and on a slab with covalent bonds between like atoms, where their signs can mislead. Löwdin's are on another scale, and are too positive by the electrons that their orbitals miss, as their mean shows. A slab's gap and edges are those of the whole thin slab at its k-points, surface states and underside included, so they aren't the material's own. Those points omit Γ, so they can overstate even the slab's gap, and serve only to compare states. Where a molecule has no bound empty level, its LUMO is a state of its box. The dipole is the whole cell's, and is positive where its positive end is on top.", "in_order": [{"state": "the surface before the step", "is": "a minimum", "lengths_Å": {"Si23–Cl295": 2.06}, "bonded_neighbours_Å": {"Si23": "Cl295 2.06, Si55 2.39, Si54 2.40, Si27 2.51", "Cl295": "Si23 2.06"}, "loewdin_charges_e": {"Si23": 0.4, "Cl295": -0.2, "mean of all atoms": 0.04}, "gap_eV": {"r²SCAN+rVV10": 1.31, "HSE06-D3(BJ)": 1.76}, "band_edges_from_the_vacuum_eV": {"r²SCAN+rVV10": {"highest_filled": -6.2, "lowest_empty": -4.89}, "HSE06-D3(BJ)": {"highest_filled": -6.53, "lowest_empty": -4.76}}, "dipole_e_Å": -2.15}, {"state": "the arriving gas", "is": "a molecule of Ge₂H₆", "lengths_Å": {"Ge297–Ge298": 2.4}, "stiff_vibrations_per_cm": [2136, 2141, 2145, 2146, 2155, 2156], "bonded_neighbours_Å": {"Ge297": "H304 1.52, H303 1.52, H302 1.52, Ge298 2.40", "Ge298": "H300 1.52, H301 1.52, H299 1.52, Ge297 2.40"}, "loewdin_charges_e": {"Ge297": 0.28, "Ge298": 0.28, "mean of all atoms": 0.04}, "homo_lumo_gap_eV": {"r²SCAN+rVV10": 6.99, "HSE06-D3(BJ)": 7.16}}, {"state": "the path's start", "is": "a minimum", "energy_eV": -0.33, "lengths_Å": {"Ge297–Si23": 4.76, "Ge298–Cl295": 4.0, "Ge297–Ge298": 2.4, "Si23–Cl295": 2.07}, "stiff_vibrations_per_cm": [2075, 2134, 2140, 2146, 2149, 2157], "bonded_neighbours_Å": {"Si23": "Cl295 2.07, Si55 2.38, Si54 2.39, Si27 2.52", "Cl295": "Si23 2.07", "Ge297": "H303 1.52, H302 1.52, H304 1.53, Ge298 2.40", "Ge298": "H299 1.52, H300 1.52, H301 1.53, Ge297 2.40"}, "loewdin_charges_e": {"Si23": 0.4, "Cl295": -0.2, "Ge297": 0.26, "Ge298": 0.27, "mean of all atoms": 0.04}, "gap_eV": {"r²SCAN+rVV10": 1.31, "HSE06-D3(BJ)": 1.76}, "dipole_e_Å": -2.11}, {"state": "saddle 1", "is": "a saddle", "energy_eV": 1.02, "lengths_Å": {"Ge297–Si23": 3.06, "Ge298–Cl295": 3.53, "Ge297–Ge298": 2.41, "Si23–Cl295": 2.78}, "angles_deg": {"Ge298–Ge297–Si23": 115, "Cl295–Si23–Ge297": 74, "Ge297–Ge298–Cl295": 70, "Si23–Cl295–Ge298": 94}, "imaginary_wavenumber_per_cm": 113, "stiff_vibrations_per_cm": [1766, 2128, 2142, 2160, 2191, 2207], "bonded_neighbours_Å": {"Si23": "H304 1.67, Si54 2.36, Si55 2.37, Si27 2.49", "Cl295": "Si54 2.67", "Ge297": "H302 1.52, H303 1.53, H304 1.64, Ge298 2.41", "Ge298": "H299 1.51, H300 1.51, H301 1.52, Ge297 2.41"}, "loewdin_charges_e": {"Si23": 0.32, "Cl295": -0.47, "Ge297": 0.43, "Ge298": 0.34, "mean of all atoms": 0.04}, "gap_eV": {"r²SCAN+rVV10": 1.26, "HSE06-D3(BJ)": 1.71}, "dipole_e_Å": -1.6, "other_bonds_since_the_reactants": "Si23–H304 and Si54–Cl295 formed"}, {"state": "intermediate 1", "is": "a minimum", "energy_eV": 0.9, "lengths_Å": {"Ge297–Si23": 3.01, "Ge298–Cl295": 3.77, "Ge297–Ge298": 2.41, "Si23–Cl295": 3.25}, "other_bonds_since_the_reactants": "Si23–H304 and Si54–Cl295 formed"}, {"state": "saddle 2", "is": "a saddle", "energy_eV": 1.95, "lengths_Å": {"Ge297–Si23": 2.91, "Ge298–Cl295": 2.48, "Ge297–Ge298": 2.74, "Si23–Cl295": 3.44}, "angles_deg": {"Ge298–Ge297–Si23": 115, "Cl295–Si23–Ge297": 60, "Ge297–Ge298–Cl295": 76, "Si23–Cl295–Ge298": 106}, "imaginary_wavenumber_per_cm": 225, "stiff_vibrations_per_cm": [1658, 1965, 2000, 2046, 2122, 2158], "bonded_neighbours_Å": {"Si23": "H304 1.60, Si55 2.37, Si54 2.38, Si27 2.45, Ge297 2.91", "Cl295": "Ge298 2.48", "Ge297": "H302 1.56, H303 1.56, H304 1.71, Ge298 2.74, Si23 2.91", "Ge298": "H300 1.52, H299 1.53, H301 1.54, Cl295 2.48, Ge297 2.74"}, "loewdin_charges_e": {"Si23": 0.27, "Cl295": -0.39, "Ge297": 0.27, "Ge298": 0.5, "mean of all atoms": 0.04}, "gap_eV": {"r²SCAN+rVV10": 1.3, "HSE06-D3(BJ)": 1.75}, "dipole_e_Å": -1.83, "other_bonds_since_the_reactants": "Si23–H304 formed"}, {"state": "the path's end", "is": "a minimum", "energy_eV": 1.24, "lengths_Å": {"Ge297–Si23": 2.98, "Ge298–Cl295": 2.19, "Ge297–Ge298": 3.93, "Si23–Cl295": 3.53}, "stiff_vibrations_per_cm": [1583, 1826, 1849, 2176, 2202, 2204], "bonded_neighbours_Å": {"Si23": "H304 1.59, Si55 2.38, Si54 2.39, Si27 2.43, Ge297 2.98", "Cl295": "Ge298 2.19", "Ge297": "H302 1.59, H303 1.59, H304 1.80, Si23 2.98", "Ge298": "H300 1.52, H299 1.52, H301 1.52, Cl295 2.19"}, "loewdin_charges_e": {"Si23": 0.26, "Cl295": -0.29, "Ge297": 0.14, "Ge298": 0.61, "mean of all atoms": 0.04}, "gap_eV": {"r²SCAN+rVV10": 1.21, "HSE06-D3(BJ)": 1.63}, "dipole_e_Å": -1.75, "other_bonds_since_the_reactants": "Si23–H304 formed"}, {"state": "the surface after the step", "is": "a minimum", "lengths_Å": {"Ge297–Si23": 2.98}, "stiff_vibrations_per_cm": [1537, 1817, 1835], "bonded_neighbours_Å": {"Si23": "H304 1.60, Si55 2.38, Si54 2.39, Si27 2.44, Ge297 2.98", "Ge297": "H302 1.59, H303 1.60, H304 1.81, Si23 2.98"}, "loewdin_charges_e": {"Si23": 0.24, "Ge297": 0.17, "mean of all atoms": 0.04}, "gap_eV": {"r²SCAN+rVV10": 1.2, "HSE06-D3(BJ)": 1.61}, "band_edges_from_the_vacuum_eV": {"r²SCAN+rVV10": {"highest_filled": -6.05, "lowest_empty": -4.85}, "HSE06-D3(BJ)": {"highest_filled": -6.34, "lowest_empty": -4.72}}, "dipole_e_Å": -2.1, "other_bonds_since_the_reactants": "Si23–H304 formed"}, {"state": "the leaving gas", "is": "a molecule of GeH₃Cl", "lengths_Å": {"Ge298–Cl295": 2.15}, "stiff_vibrations_per_cm": [2168, 2184, 2185], "bonded_neighbours_Å": {"Cl295": "Ge298 2.15", "Ge298": "H300 1.52, H301 1.52, H299 1.52, Cl295 2.15"}, "loewdin_charges_e": {"Cl295": -0.29, "Ge298": 0.65, "mean of all atoms": 0.05}, "homo_lumo_gap_eV": {"r²SCAN+rVV10": 6.65, "HSE06-D3(BJ)": 7.32}}]}, "structures": {"about": "Positions in Å of the reacting groups and the atoms that hold them, with the vacuum along +z. The slab is periodic in its plane, so two bonded atoms may be printed a cell apart. The minima and saddles are r²SCAN+rVV10's.", "the path's start": "Si23 7.70 10.60 13.73; Si27 7.74 13.12 13.61; Si54 5.76 9.87 12.54; Si55 9.61 9.84 12.51; Cl295 7.69 9.80 15.63; Ge297 9.11 12.11 18.01; Ge298 9.98 10.06 18.90; H299 9.51 8.85 18.10; H300 11.51 10.08 18.90; H301 9.50 9.90 20.34; H302 7.59 12.09 18.00; H303 9.58 13.28 18.87; H304 9.59 12.36 16.57", "saddle 1": "Si23 7.73 10.70 13.61; Si27 7.75 13.19 13.56; Si54 5.78 9.82 12.61; Si55 9.64 9.85 12.49; Cl295 6.82 8.23 14.49; Ge297 7.78 10.81 16.67; Ge298 8.03 8.68 17.78; H299 6.69 7.99 17.77; H300 9.10 7.92 17.03; H301 8.48 9.02 19.19; H302 6.38 11.37 16.43; H303 8.77 11.94 16.92; H304 8.28 10.41 15.16", "saddle 2": "Si23 7.74 10.74 13.61; Si27 7.76 13.19 13.53; Si54 5.75 9.86 12.64; Si55 9.63 9.85 12.48; Cl295 6.11 8.01 14.93; Ge297 7.20 10.62 16.46; Ge298 6.40 8.16 17.38; H299 5.54 6.90 17.33; H300 7.84 7.81 17.74; H301 5.72 9.04 18.45; H302 6.13 11.50 15.75; H303 8.26 11.70 16.82; H304 8.02 10.11 15.05", "the path's end": "Si23 7.72 10.75 13.64; Si27 7.74 13.17 13.53; Si54 5.75 9.89 12.60; Si55 9.61 9.85 12.51; Cl295 6.18 7.97 15.20; Ge297 7.80 11.32 16.57; Ge298 6.31 7.77 17.38; H299 5.69 6.42 17.70; H300 7.79 7.85 17.69; H301 5.51 8.94 17.92; H302 6.63 12.17 15.91; H303 8.94 12.22 15.92; H304 7.83 10.23 15.14"}, "notes_on_the_results": {"doubts": ["At the path's end one of a fragment's own H atoms bridges to its site. The equation's product has no such bridge, and the way on to it wasn't calculated.", "By the path's end, Si23–H304 formed too. The equation doesn't show that, and the energies include it."]}, "run_times": ["relaxations with the learned potential PET-MAD and D3(BJ) (296 atoms): 41 s on 8 vCPUs (Intel Xeon).", "search for the step's paths with the learned potential PET-MAD and D3(BJ) (304 atoms): 5,777 s on 16 vCPUs (Intel Xeon).", "r²SCAN+rVV10 relaxation in our DFT code, with the learned potential PET-MAD choosing the steps, 6 runs (296 to 304 atoms): 195 to 684 s each on 16 vCPUs (AMD EPYC, Intel Xeon).", "a run of our DFT code that needed more memory, 14 runs (296 to 304 atoms): 165 to 480 s each on 16 vCPUs (AMD EPYC, Intel Xeon).", "r²SCAN+rVV10 single point in our DFT code, with a search for lower electronic states, 11 runs (296 to 304 atoms): 229 to 628 s each on 32 vCPUs (AMD EPYC, Intel Xeon).", "r²SCAN+rVV10 relaxation of a molecule in our DFT code, with the learned potential PET-MAD choosing the steps, 2 runs (5 to 8 atoms): 21 to 22 s each on 8 vCPUs (AMD EPYC, Intel Xeon).", "r²SCAN+rVV10 single point of a molecule in our DFT code, with a search for lower electronic states, 2 runs (5 to 8 atoms): 20 to 35 s each on 8 vCPUs (AMD EPYC, Intel Xeon).", "r²SCAN+rVV10 search for saddles and their ends in our DFT code, with the learned potential PET-MAD choosing the steps (304 atoms): 4,810 s on 16 vCPUs (AMD EPYC).", "rev-vdW-DF2 single point of a molecule in our DFT code, with a search for lower electronic states, 2 runs (5 to 8 atoms): 14 to 15 s each on 8 vCPUs (AMD EPYC).", "RPBE single point of a molecule in our DFT code, with a search for lower electronic states, 2 runs (5 to 8 atoms): 6 to 16 s each on 8 vCPUs (AMD EPYC).", "HSE06-D3(BJ) single point of a molecule in our DFT code, with a search for lower electronic states, 2 runs (5 to 8 atoms): 18 to 30 s each on 8 vCPUs (AMD EPYC).", "rev-vdW-DF2 single point in our DFT code, with a search for lower electronic states, 2 runs (296 to 299 atoms): 149 to 172 s each on 32 vCPUs (AMD EPYC).", "RPBE single point in our DFT code, with a search for lower electronic states, 2 runs (296 to 299 atoms): 383 to 744 s each on 16 vCPUs (AMD EPYC, Intel Xeon).", "HSE06-D3(BJ) single point in our DFT code, with a search for lower electronic states (296 atoms): 50 s on one H200.", "rev-vdW-DF2 single points on 5 structures in our DFT code, with a search for lower electronic states (304 atoms): 699 s on 32 vCPUs (AMD EPYC).", "RPBE single points on 5 structures in our DFT code, with a search for lower electronic states (304 atoms): 2,344 s on 16 vCPUs (AMD EPYC).", "HSE06-D3(BJ) single points on 5 structures in our DFT code, with a search for lower electronic states (304 atoms): 247 s on one H200.", "r²SCAN+rVV10 force constants by finite differences in our DFT code, 6 runs (296 to 304 atoms): 1,681 to 3,766 s each on 16 vCPUs (AMD EPYC).", "r²SCAN+rVV10 force constants by finite differences in our DFT code, 2 runs (5 to 8 atoms): 106 to 116 s each on 8 vCPUs (AMD EPYC).", "search for the lowest product with the learned potential PET-MAD and D3(BJ) (304 atoms): 553 s on 16 vCPUs (AMD EPYC).", "HSE06-D3(BJ) single point in our DFT code, with a search for lower electronic states (299 atoms): 1,579 s on 32 vCPUs (Intel Xeon).", "single points of a molecule or a capped cluster in HSE06-D3(BJ), ωB97M-V, r²SCAN+rVV10, in a triple-zeta basis, in our DFT code, 8 runs (5 to 33 atoms): 5 to 79 s each on 8 vCPUs (AMD EPYC, Intel Xeon)."]}